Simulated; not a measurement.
{"formula": "NaZnAs", "space_group": "P4/nmm", "property": "effective masses", "method": {"name": "r²SCAN without spin–orbit coupling or phonons, as the bare bands' conductivity masses, averaged over each edge's carriers at 300 K", "program": "The DFT code and BoltzTraP2 26.3.1", "known_error": "In our tests against HSE06 with spin–orbit coupling, r²SCAN's mean masses were 8% off for the electrons of 12 semiconductors and 13% off for the holes of nine, which were mostly too light."}, "notes": ["A carrier's mass is the harmonic mean over directions.", "The distance to the next band is the least at one k-point, among the states within 0.1 eV of the edge.", "Spin–orbit coupling splits a degenerate valence top, and can make the holes' density-of-states mass lighter."], "structure": {"origin_choice": 2, "cell": {"a": 4.141, "c": 7.053}, "sites": [["Na", "2c", 0.25, 0.25, 0.3512], ["Zn", "2a", 0.75, 0.25, 0], ["As", "2c", 0.25, 0.25, 0.7829]], "relaxed_in": "r²SCAN", "starting_structure": "a calculated one from the Materials Project"}, "values": {"electron_mass_mₑ": 0.25, "electron_masses_by_direction_mₑ": {"in the ab plane": 0.17, "along c": 5.5}, "electron_density_of_states_mass_mₑ": 0.51, "effective_density_of_conduction_states_at_300_K_per_cm3": 9.1e+18, "conduction_bottom_at": "Γ", "distance_to_the_next_conduction_band_eV": 0.1, "hole_mass_mₑ": 0.38, "hole_masses_by_direction_mₑ": {"in the ab plane": 0.27, "along c": 2.0}, "hole_density_of_states_mass_mₑ": 1.8, "effective_density_of_valence_states_at_300_K_per_cm3": 6.3e+19, "valence_top_at": "Γ", "distance_to_the_next_valence_band_eV": 0.0}, "ground_state": {"method": "r²SCAN", "program": "dft", "energy_above_hull_meV_per_atom": 0, "magnetic_order": "none"}, "notes_on_the_results": {"notes": ["Two bands meet at the valence top.", "The remaining notes are on the crystal's structure and ground state.", "At its size, the gap in r²SCAN is typically 20 to 40% too narrow, by our tests, and can be under half the real one."]}, "run_times": {"this_property": ["r²SCAN single point with band energies, 5 runs (6 atoms, 192 k-points): from 7 s (bands at 1 k-point) to 15 s (bands at 246 k-points) on 4 vCPUs (AMD EPYC), summing to 57 s.", "r²SCAN single point with band energies, 2 runs (6 atoms, 192 k-points, bands at 320 k-points): 5 to 9 s each on 16 vCPUs (AMD EPYC).", "BoltzTraP2, band interpolation and Boltzmann transport (6 atoms, 4 bands, 667 irreducible k-points): 24 s on 4 vCPUs (AMD EPYC).", "Together these used 9.1 vCPU-minutes."]}}